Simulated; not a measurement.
{"formula": "Mg6IrPd2", "space_group": "P-3m1", "property": "plasma frequency and Fermi velocity", "method": {"name": "r²SCAN", "program": "The DFT code and BoltzTraP2 26.3.1", "known_error": "In our tests on 28 metals, its plasma frequencies missed the measured ones by 13% in the median and were mostly too high, most of all in the magnets Fe and FeSn, at 1.7 and 2.6 times the measured."}, "notes": ["BoltzTraP2 interpolated the bands from 429 irreducible k-points. The sums over the Fermi surface are at 300 K, without spin–orbit coupling. The plasma frequency is Drude's, unscreened. All electrons are taken to have one mean free path λ, which isn't calculated. Correlations that make electrons heavier are left out."], "values": {"plasma_frequency_eV": 5.26, "rms_fermi_velocity_1e5_m_per_s": 7.39, "resistivity_times_mean_free_path_1e-16_ohm_m2": 13.9, "lowest_plasma_frequency_eV": 5.01, "highest_plasma_frequency_eV": 5.38, "resistivity_times_mean_free_path_along_best_axis_1e-16_ohm_m2": 13.5, "resistivity_times_mean_free_path_along_worst_axis_1e-16_ohm_m2": 14.9}, "structure": {"cell": {"a": 4.563, "c": 8.55}, "sites": [["Mg", "2c", 0, 0, 0.2988], ["Mg", "2d", "1/3", "2/3", 0.0852], ["Mg", "2d", "1/3", "2/3", 0.4373], ["Ir", "1a", 0, 0, 0], ["Pd", "2d", "1/3", "2/3", 0.7598]], "relaxed_in": "r²SCAN", "starting_structure": "a calculated one from the Alexandria database"}, "ground_state": {"method": "r²SCAN", "program": "dft", "energy_above_hull_meV_per_atom": 84, "magnetic_order": "none"}, "notes_on_the_results": {"notes": ["The plasma frequency is 5.38 eV in the ab plane and 5.01 along c, with a root mean square of 5.26. On their own k-mesh, these sums have 0.33 states per eV and atom at the Fermi level.", "The resistivity times λ is 13.5 × 10⁻¹⁶ Ω m² in the ab plane and 14.9 along c, with a harmonic mean of 13.9."]}, "run_times": {"this_property": ["r²SCAN single point with band energies (9 atoms, 375 k-points, bands at 69 k-points): 8 s on 4 vCPUs (AMD EPYC).", "r²SCAN single point with band energies, 4 runs (9 atoms, 375 k-points): from 6 s (bands at 192 k-points) to 12 s (bands at 320 k-points) on 16 vCPUs (AMD EPYC), summing to 37 s.", "BoltzTraP2, band interpolation and Boltzmann transport, 3 runs (9 atoms): from 11 s (5 bands, 429 irreducible k-points) to 12 s (6 bands, 192 irreducible k-points) on 4 vCPUs (AMD EPYC), summing to 35 s.", "Together these used 13 vCPU-minutes."]}}